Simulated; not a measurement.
{"formula": "WMoSe4", "space_group": "Cmm2", "property": "one free layer's structure and bands, and the energy to peel it off the crystal", "method": {"name": "r²SCAN+rVV10, with HSE06 for the gap that is marked so", "program": "dft", "known_error": "In our tests its exfoliation energies lay within the wide scatter of measurements for three crystals and 35% under the one measurement for a fourth, the gaps of 11 monolayers were on average a fifth narrower than tunnelling spectra give on a substrate (which itself narrows them), and the ionisation energies of three dichalcogenides were within 0.15 eV of the usual values on a substrate, so that with the narrow gaps their affinities came out 0.4 to 0.6 eV too large, while wide-gap BN's ionisation energy was 1.5 eV too small. Those tests were all without HSE06."}, "notes": ["X lies along the layer's a, and Y along its b.", "The layer's other figures leave out spin–orbit coupling.", "The shortest contact between the crystal's layers is Se–Se.", "The layer was relaxed with about 14 Å of vacuum between its images, keeping its symmetry, and wasn't tested for distortions or unstable vibrations. Its cell is converged to about 0.3% by its stress, with any steps made between relaxations in fixed cells.", "The space group and the ground state are the bulk crystal's, as are the sizes of the errors in the later notes, though their warnings about the method hold for the layer too."], "caution": "Some of these results are doubtful; see the notes after them.", "structure": {"free_layer": {"layer_group_in_its_standard_setting": "pm2m", "cell": {"a": 3.302, "b": 5.72, "gamma": 90.0}, "columns": ["element", "x", "y", "height_Å"], "atoms": [["W", 0.0, 0.166, 0.0], ["Mo", 0.5, 0.6681, 0.0], ["Se", 0.0, 0.834, -1.662], ["Se", 0.5, 0.3336, -1.659], ["Se", 0.5, 0.3336, 1.659], ["Se", 0.0, 0.834, 1.662]], "relaxed_in": "r²SCAN+rVV10"}, "bulk_crystal": {"cell": {"a": 3.311, "b": 13.329, "c": 5.713}, "sites": [["W", "2a", 0, 0, 0], ["Mo", "2b", 0, 0.5, 0.4978], ["Se", "4e", 0, 0.1247, 0.3323], ["Se", "4e", 0, 0.3756, 0.8327]], "relaxed_in": "r²SCAN+rVV10", "starting_structure": "a calculated one from the Open Quantum Materials Database"}}, "values": {"exfoliation_energy_meV_per_Å2": 20.9, "exfoliation_energy_meV_per_atom": 66, "exfoliation_energy_from_a_better_stacking_meV_per_Å2": 22.5, "layer_band_gap_eV": 1.6, "layer_gap_is_direct": true, "layer_valence_top_at": "a point 0.7 of the way from Γ to X", "layer_conduction_bottom_at": "a point 0.7 of the way from Γ to X", "layer_band_gap_hse06_eV": 1.94, "layer_band_gap_with_spin_orbit_eV": 1.42, "layer_ionisation_energy_eV": 5.47, "layer_electron_affinity_eV": 3.87, "layer_magnetic_order": "none", "layer_thickness_between_outermost_nuclei_Å": 3.32, "layer_strain_when_freed_percent": {"least": -0.3, "greatest": 0.1}, "layer_spacing_in_the_crystal_Å": 6.66, "shortest_contact_between_layers_Å": 3.73}, "ground_state": {"method": "r²SCAN+rVV10", "program": "dft", "energy_above_hull_meV_per_atom": 6, "magnetic_order": "none"}, "notes_on_the_results": {"notes": ["By an estimate from runs of rigid layers, the crystal would gain 1.7 meV/Å² by sliding its layers to another stacking.", "Where the edges lie is less sure than the gap, since other valleys may come close.", "In HSE06, by the DFT code, at the same positions and without spin–orbit coupling, the layer's gap is 1.94 eV, direct or nearly so. The crystal's gap in HSE06 is 1.50 eV.", "In the DFT code's r²SCAN+rVV10, the layer's gap is 1.42 eV with spin–orbit coupling and 1.60 eV without.", "The remaining notes are on the crystal's structure and ground state.", "Another structure of this formula, one from the Materials Project in space group P-6m2, lies 5 meV per atom below the crystal.", "At its size, the gap in r²SCAN+rVV10 is typically 20 to 40% too narrow, by our tests, and can be under half the real one."]}, "run_times": {"this_property": ["r²SCAN+rVV10 single point, 27 runs (6 atoms): from 8 s to 23 s (both of those: 112 k-points) on 4 vCPUs, summing to 5.6 min.", "r²SCAN+rVV10 relaxation in a fixed cell, 4 runs (6 atoms, 28 k-points, cell with vacuum, 5 steps): 12 to 27 s each on 4 vCPUs, summing to 77 s.", "r²SCAN+rVV10 single point with band energies, 6 runs (6 atoms, 28 k-points, cell with vacuum): from 11 s (bands at 28 k-points) to 29 s (bands at 15 k-points) on 4 vCPUs, summing to 2.0 min.", "HSE06 single point with band energies, 2 runs (6 atoms): 23 s (30 k-points, bands at 5 k-points) and 33 s (144 k-points, bands at 4 k-points) on 16 vCPUs (AMD EPYC).", "r²SCAN+rVV10+SOC single point with band energies, 2 runs (6 atoms, 18 k-points): 14 s (bands at 15 k-points) and 20 s (with a search for the band edges over many further k-points) on 16 vCPUs (AMD EPYC).", "Together these used 60 vCPU-minutes."]}}